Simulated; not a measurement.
{"formula": "BaIn2", "space_group": "Imma", "property": "phonon-limited electrical resistivity", "method": {"name": "Harmonic phonons and their coupling to the electrons by linear response in r²SCAN, without spin–orbit coupling, and then the Boltzmann equation, whose result our own script scales to the converged plasma energy", "program": "dft", "known_error": "In our tests it gave 0.35 to 1.6 times the measured resistivities of 37 compounds, and typically 0.85 times."}, "notes": ["The mesh of phonons stands for a supercell 14 Å wide. The electrons' smearing of 0.4 eV, with which the phonons were calculated, can hide a weak charge-density wave. For the sums over the Fermi surface, the phonons and their coupling were interpolated onto a much denser mesh.", "The resistivity that is given without an axis is the inverse of the conductivity's mean over directions, the mean free path is a mean too, and the plasma energy a root mean square.", "In our tests on 20 superconductors, λ in r²SCAN was typically 1.5 times the value inferred from experiment."], "caution": "Some of these results are doubtful; see the notes after them.", "structure": {"cell": {"a": 5.28, "b": 8.61, "c": 8.606}, "sites": [["Ba", "4e", 0, 0.25, 0.0479], ["In", "8h", 0, 0.0686, 0.6609]], "relaxed_in": "r²SCAN", "starting_structure": "a calculated one from the Materials Project"}, "values": {"resistivity_300K_microohm_cm": 45, "resistivity_by_axis_300K_microohm_cm": {"a": 30, "b": 70, "c": 52}, "resistivity_rise_300K_percent_per_K": 0.34, "resistivity_77K_microohm_cm": 9.5, "resistivity_of_8nm_wire_along_best_of_three_axes_300K_microohm_cm": 64, "current_weighted_mean_free_path_300K_nm": 14, "drude_lifetime_300K_fs": 23, "electronic_thermal_conductivity_by_wiedemann_franz_300K_W_per_m_K": 16, "plasma_energy_eV": 2.2, "plasma_energy_by_axis_eV": {"a": 2.7, "b": 1.8, "c": 2.0}, "root_mean_square_fermi_speed_1e6_m_per_s": 0.55, "states_of_both_spins_at_fermi_level_per_eV_per_atom": 0.2, "electron_phonon_coupling_lambda": 0.18, "transport_electron_phonon_coupling": 0.18, "phonon_energy_below_which_half_of_the_transport_coupling_lies_meV": 9.4, "phonon_energy_below_which_half_of_the_resistivity_at_77K_lies_meV": 9.0}, "ground_state": {"method": "r²SCAN", "program": "dft", "energy_above_hull_meV_per_atom": 0, "magnetic_order": "none"}, "notes_on_the_results": {"notes": ["In μΩ cm, the resistivity is 1207 times the transport coupling, λ_tr, over the square of the plasma energy in eV, times 0.99 for how fully 300 K excites the phonons, and times 0.98 for the rest: the current favours the states that scatter least, and the bands change within kT of the Fermi level. The rise with temperature and the value at 77 K are by Ziman's formula, which at 77 K lay 10 to 80% above the full Boltzmann equation in our tests.", "The wire is a square one along a, the best of three directions at right angles, whose walls scatter every electron diffusely. Wires in other directions may differ: in our two tests on cubic metals, they gave up to 7% more in NiAl, and about twice as much in ReO₃.", "The mean free path isn't scaled to the converged plasma energy, and its convergence with the mesh for the Fermi surface wasn't checked. With an eighth of the points on the mesh for the Fermi surface, the resistivity comes out within 1%, and the wire's differs by 1%. The full mesh's density of states is within 3% of the converged one. The phonons' own mesh wasn't refined. At q = (0, 0.5, 0.5) and q = (0.5, 0.5, 0) in the reciprocal axes of the cell that is given, where a distortion would double the primitive cell, the phonons are merely interpolated, so an instability there could be missed.", "The remaining notes are on the crystal's structure and ground state.", "Learned potentials relaxed some other structures of this formula and put them higher, and DFT didn't calculate them, so one may still be lower."]}, "run_times": {"this_property": ["r²SCAN single point, 2 runs (6 atoms): 3 s (45 k-points) and 19 s (500 k-points) on 4 vCPUs (Intel Xeon).", "r²SCAN relaxation (6 atoms, 180 k-points, 2 steps): 23 s on 4 vCPUs (AMD EPYC 7R43).", "r²SCAN DFPT electron–phonon coupling with its ground state, Boltzmann resistivity and Eliashberg equations (6 atoms, 128 k-points, 16-point q-mesh, 3,456-point fine k- and q-mesh): 39 min on 60 vCPUs (AMD EPYC).", "Together these used 39 vCPU-hours."]}}